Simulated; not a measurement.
{"material": "amorphous Ta₇₂Zr₂₈ oxide", "nominal_atomic_percent": {"O": 70.24, "Ta": 21.43, "Zr": 8.33}, "how_its_cells_were_made": "The learned potential PET-MAD-S 1.6 cooled 6 melts of about 102 atoms (starting temperature 3900 to 4500 K) at 85 to 99 K/ps, with its pressure corrected to DFT's, to 45% of their starting temperature, and then to 300 K in a few ps. VASP, in r²SCAN+rVV10 without spin, then relaxed each glass's atoms and volume at 0 K. Springs kept the hot anions from pairing. So fast a quench leaves more disorder than a real glass has, and the composition may really crystallise or unmix.", "cells": 6, "density": {"method": "The volume that VASP's r²SCAN+rVV10 gave after the learned potential's quench.", "known_error": "It was 4% from the measured density (root mean square) in 45 oxide glasses and dense films.", "g_per_cm3": 7.14}, "thermal_conductivity": {"method": "Calculated by the harmonic theory of Allen and Feldman, in r²SCAN+rVV10 without spin, by our plane-wave PAW DFT code. That relaxed each cell's atoms again at its volume, to 0.003 eV/Å, and found its force constants by perturbation theory, at 500 eV and Γ. They were interpolated to 4×4×4 wavevectors, with the long-ranged forces of the Born charges. A mode's diffusivity sums its couplings to the others by the heat flux, and we gave that sum's delta function a Gaussian's standard deviation of 1 to 1.1 meV, which is four spacings of the lower half of the modes. The modes have Bose–Einstein statistics, and the structure is frozen at every temperature. Anharmonicity, the long free paths of sound waves, any electrons' heat and a film's interfaces are left out.", "known_error": "It usually reads low, and it failed its check on films. For about 55 bulk oxide glasses at room temperature, it gave a median 0.8 of the measured value, and 0.65 to 1.1 for eight in ten. About a quarter of those were measured as diffusivities, which we multiplied by our own heat capacities. For 19 oxide and nitride films the median was 0.8 too, but that range was 0.5 to 1.6, and it predicted the changes between one laboratory's films no better than assuming none. In–Zn and In–Ga–Zn oxides read 0.45 to 0.75, and no oxide of Hf or Zr could be checked. Other temperatures are nearly unchecked, and the cold values can be much lower still, as Si₃N₄'s was at 100 K.", "numerical_tests": "In tests on three to fourteen oxide cells each, other k-points, a higher cutoff or HSE06 moved the value at 300 K by under 2%. Twice the atoms moved Al₂O₃'s by 2%, and SiO₂'s by −1 ± 8%. VASP's force constants, with our own sum, agreed within 3% in two cells.", "cautions": ["Some of these results are doubtful; see the notes after them."], "at_300_k_w_per_m_k": 0.754, "its_standard_error_over_the_cells": 0.02, "by_cell_at_300_k_w_per_m_k": {"1": 0.819, "2": 0.751, "3": 0.718, "4": 0.776, "5": 0.747, "6": 0.713}, "thermal_diffusivity_at_300_k_mm2_per_s": 0.329, "by_temperature_w_per_m_k": {"100 K": 0.387, "150 K": 0.526, "200 K": 0.626, "250 K": 0.7, "300 K": 0.754, "400 K": 0.825, "500 K": 0.866, "600 K": 0.891}, "notes_on_the_results": {"cautions": ["In cells 3 and 5, some interpolated modes away from Γ are imaginary, and are left out."]}}, "minimum_thermal_conductivity": {"method": "Cahill and Pohl's formula, for comparison, with the speeds of sound from Voigt's averages of VASP's r²SCAN+rVV10 elastic constants. For those a learned potential proposed how the ions follow a strain.", "known_error": "For about 75 oxides and nitrides, the value at 300 K was a median 1.0 times the measured one, and 0.7 to 1.6 for eight in ten. Such cells' Young's moduli average about a fifth under the measured ones, so the speeds are probably a tenth low.", "longitudinal_and_transverse_speeds_km_per_s": [4.25, 2.34], "at_300_k_w_per_m_k": 0.81, "at_high_temperature_w_per_m_k": 0.88}, "thermodynamics": {"method": "Our harmonic sums over the same r²SCAN+rVV10 modes of our DFT code, at constant volume.", "known_error": "They weren't checked against measurements. They leave out anharmonicity, expansion, the glass transition and the configurational entropy.", "heat_capacity_j_per_g_k": {"100 K": 0.137, "150 K": 0.203, "200 K": 0.254, "250 K": 0.292, "300 K": 0.321, "400 K": 0.359, "500 K": 0.381, "600 K": 0.395}, "vibrational_entropy_at_300_k_j_per_k_and_mole_of_atoms": 20.1, "zero_point_energy_mev_per_atom": 70.8}, "vibrations": {"method": "Our sums over the same harmonic r²SCAN+rVV10 modes and Allen–Feldman diffusivities of our DFT code, with the cells pooled. A participation ratio is 1 where all atoms share a mode's energy equally.", "known_error": "They weren't checked against measurements. In four cells of various glasses, VASP's wavenumbers agreed within about 5 cm⁻¹ (root mean square). So small a cell describes the lowest band poorly, and overstates a localised mode's participation ratio.", "columns": ["per cent of the modes", "their mean diffusivity in mm²/s", "per cent of the conductivity at 300 K", "their mean participation ratio at Γ", "per cent of the infrared intensity at Γ, by the Born charges of every cell"], "by_wavenumber_per_cm": {"0 to 100": [10.2, 0.537, 22.3, 0.26, 0.7], "100 to 200": [17.7, 0.365, 25.3, 0.35, 4.9], "200 to 300": [17.1, 0.304, 18.9, 0.4, 13.0], "300 to 400": [13.9, 0.281, 12.8, 0.36, 17.1], "400 to 500": [12.7, 0.235, 8.5, 0.28, 14.8], "500 to 600": [8.0, 0.223, 4.2, 0.19, 16.0], "600 to 700": [8.6, 0.241, 4.0, 0.22, 19.1], "700 to 800": [4.1, 0.252, 1.6, 0.21, 8.8], "800 to 900": [4.2, 0.367, 1.9, 0.21, 3.7], "900 to 1000": [3.3, 0.179, 0.6, 0.14, 1.8], "1000 to 1100": [0.3, 0.023, 0.0, 0.04, 0.1]}}, "dielectric_response": {"method": "Perturbation theory in r²SCAN+rVV10 by our DFT code, on a shifted 2×2×2 mesh, with the ions' part from the harmonic modes at Γ. One soft mode can dominate that part in a cell, so these are medians over every cell.", "known_error": "These weren't themselves checked against measurements. In 356 oxide cells both constants were a median 2% above those of a method in VASP, whose static constant erred by about 25% against measured oxides. That one was 1.6 to 1.8 times too high for five of nine films with much La or Zr, and only 0.4 to 0.6 of the four highest measured constants, those of Nb₂O₅, SrTa₂O₆, LaLuO₃ and a bismuth borate.", "electronic_dielectric_constant": 4.4, "static_dielectric_constant": 20.9, "mean_born_charges_e": {"O": -2.54, "Ta": 6.22, "Zr": 5.4}}, "run_times": ["r²SCAN+rVV10 relaxation, perturbation theory with a field and Allen–Feldman sums in our DFT code, 6 runs (101 to 104 atoms): 586 to 739 s each on 16 vCPUs (AMD EPYC)."]}